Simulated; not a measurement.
{"formula": "KBe2B3O7", "space_group": "C2/c", "property": "Seebeck coefficient against doping and temperature", "of": {"carriers": "electrons"}, "method": {"name": "Boltzmann equation at a constant relaxation time, on HSE06's bands with spin–orbit coupling, as our own script fitted them to its levels and r²SCAN's", "program": "The DFT code and BoltzTraP2 26.3.1", "known_error": "In our only tests with gaps over 1 eV in r²SCAN, on three oxides and TiCoSb, whose gaps reach 2.2 eV, it fell short of all 14 measured coefficients, typically by a third."}, "notes": ["BoltzTraP2 interpolated the bands from 212 k-points that symmetry leaves distinct, and misses further points near the edges by about 2 meV.", "Each mass is that of one parabolic band with as many electrons and the same conductivity or Seebeck coefficient.", "The values without an axis are for grains of all orientations side by side. In so low a symmetry the axes are the conductivity's principal ones, which are found anew at each doping and temperature.", "While one sign of carrier conducts, the coefficient depends on how the relaxation time changes with energy, and not on its length. The second set of values has scattering in proportion to the density of states, which in doped crystals missed measurements by more, nearly always falling short, and sometimes had the wrong sign.", "The highest power factor is sought among the dopings of 10¹⁷ to 10²¹ per cm³ that give the coefficient the carriers' own sign, and leave the Fermi level within 0.5 eV of the gap.", "Doping only moves the Fermi level in the static crystal's bands, which is crude at 10²¹ per cm³. Phonon drag and polarons are left out, and whether the crystal can be so doped or so heated isn't calculated.", "The remaining notes are on the crystal's structure and ground state.", "The gap in r²SCAN is typically 20 to 30% too narrow, by our tests."], "caution": "Some of these results are doubtful; see the notes after them.", "structure": {"cell": {"a": 10.395, "b": 8.984, "c": 6.531, "beta": 114.71}, "sites": [["K", "4e", 0, 0.1777, 0.25], ["Be", "8f", 0.1545, 0.2097, 0.843], ["B", "4e", 0, 0.5502, 0.25], ["B", "8f", 0.2485, 0.0193, 0.1836], ["O", "4e", 0, 0.7024, 0.25], ["O", "8f", 0.1142, 0.4661, 0.2643], ["O", "8f", 0.1502, 0.0705, 0.6969], ["O", "8f", 0.2211, 0.1658, 0.1174]], "relaxed_in": "r²SCAN", "starting_structure": "a measured one from the Crystallography Open Database"}, "values": {"net_doping_per_cm3": [1e+18, 1e+19, 1e+20, 1e+21], "seebeck_coefficient_microvolt_per_K": {"300 K": [-423, -231, -77, null], "600 K": [-513, -316, -138, null], "900 K": [-566, -369, -182, null]}, "seebeck_coefficient_with_scattering_by_density_of_states_microvolt_per_K": {"300 K": [-374, -188, -52, null], "600 K": [-465, -270, -100, null], "900 K": [-517, -320, -139, null]}, "seebeck_coefficient_by_axis_microvolt_per_K": {"best conducting": {"300 K": [-423, -231, -78, null], "600 K": [-513, -317, -138, null], "900 K": [-567, -370, -183, null]}, "second": {"300 K": [-423, -231, -77, null], "600 K": [-512, -316, -138, null], "900 K": [-566, -368, -182, null]}, "third": {"300 K": [-423, -231, -77, null], "600 K": [-512, -316, -137, null], "900 K": [-565, -368, -181, null]}}, "conductivity_over_relaxation_time_1e18_per_ohm_m_s": {"300 K": [0.049, 0.49, 4.8, null], "600 K": [0.048, 0.48, 4.7, null], "900 K": [0.047, 0.47, 4.6, null]}, "conductivity_over_relaxation_time_by_axis_1e18_per_ohm_m_s": {"best conducting": {"300 K": [0.066, 0.66, 6.5, null], "600 K": [0.065, 0.65, 6.4, null], "900 K": [0.064, 0.64, 6.3, null]}, "second": {"300 K": [0.042, 0.42, 4.1, null], "600 K": [0.041, 0.41, 4.0, null], "900 K": [0.04, 0.4, 3.9, null]}, "third": {"300 K": [0.04, 0.4, 3.9, null], "600 K": [0.039, 0.39, 3.8, null], "900 K": [0.038, 0.38, 3.7, null]}}, "fermi_level_above_the_conduction_band_bottom_eV": {"300 K": [-0.06, 0.01, 0.13, null], "600 K": [-0.18, -0.05, 0.11, null], "900 K": [-0.32, -0.13, 0.08, null]}, "conductivity_mass_in_electron_masses": {"300 K": [0.57, 0.57, 0.58, null], "600 K": [0.58, 0.58, 0.59, null], "900 K": [0.6, 0.6, 0.61, null]}, "seebeck_mass_in_electron_masses": {"300 K": [0.58, 0.58, 0.58, null], "600 K": [0.58, 0.58, 0.58, null], "900 K": [0.58, 0.59, 0.59, null]}, "highest_power_factor_over_relaxation_time_1e10_W_per_m_K2_s": {"300 K": 3.3, "600 K": 9.0, "900 K": 16}, "doping_at_that_power_factor_per_cm3": {"300 K": 4e+19, "600 K": 1e+20, "900 K": 2e+20}, "seebeck_coefficient_at_that_power_factor_microvolt_per_K": {"300 K": -130, "600 K": -135, "900 K": -134}, "gap_of_these_bands_eV": 7.36}, "ground_state": {"method": "r²SCAN", "program": "dft", "energy_above_hull_meV_per_atom": 8, "magnetic_order": "none"}, "notes_on_the_results": {"notes": ["The bands are r²SCAN's, corrected by a fit to HSE06's own levels at 38 k-points. Near the edges the fit misses a point that is left out of it by about 4 meV, on average.", "The bands have a gap of 7.36 eV, against a gap of 6.18 eV in r²SCAN with spin–orbit coupling.", "Within 0.3 eV of their bottom, the conduction bands have minima at Γ (one valley).", "A null Seebeck coefficient at one doping is where the Fermi level would lie over 0.5 eV beyond the gap, which wasn't calculated."]}, "run_times": {"this_property": ["r²SCAN+SOC single point with band energies, 6 runs (26 atoms, 36 k-points): from 17 s (bands at 8 k-points) to 68 s (bands at 82 k-points) on 16 vCPUs (Intel Xeon), summing to 3.3 min.", "Gaussian-process model of a hybrid's correction to the bands, 3 runs: 1 to 2 s each on 4 vCPUs (AMD EPYC), summing to 5 s.", "HSE06+SOC single point with band energies, 2 runs (26 atoms, 18 k-points, light settings): 2.5 min (bands at 12 k-points) and 4.0 min (bands at 18 k-points) on 16 vCPUs (Intel Xeon).", "BoltzTraP2, band interpolation and Boltzmann transport (26 atoms, 14 bands, 212 irreducible k-points): 5 s on 4 vCPUs (AMD EPYC).", "BoltzTraP2, band interpolation and search for valleys (26 atoms, 14 bands, 212 irreducible k-points): 2 s on 4 vCPUs (AMD EPYC).", "Together these used 2.7 vCPU-hours."]}}